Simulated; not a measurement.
{"formula": "Sc2Mg2Fe", "space_group": "I4/mmm", "property": "orbital make-up of the electronic states", "method": {"name": "r²SCAN, with Löwdin's projections of the states", "program": "our DFT code", "known_error": "In our tests on 61 crystals, our DFT code and VASP agreed within 0.05 eV on a centre and 1 point on a share nine times in ten, but another choice of orbitals often changes a share by 10 to 60% of itself, and typically moves a centre by 0.1 eV, or by 0.3 for an early metal's d and 0.7 for a metal's p."}, "notes": ["Our DFT code projects the states on free atoms' orbitals, made orthogonal by Löwdin's method, and our own script averages over energy, so counts and shares are approximate.", "A shell's centre is the mean energy of the middle 80% of its filled states, over all its element's atoms, and its marks are the means around their 10% and 90% points. Its count includes its share of the bonds, so a formally empty shell has one too.", "Energies are from the Fermi level, and states are counted down to −12 eV, or −17 for Sc 3d. A shell may have gaps between its marks, so its centre is a mean and needn't be a level. Weight in a distant band can pull a mark far out, and the centre too.", "Densities of states are of both spins, and are converged to about 5%, except beside narrow peaks and in dips. Those at the Fermi level are averaged over about 0.1 eV, so beside a steep edge they take in its tail.", "The rest of the states lies in shells that aren't named, such as most elements' outer s, or in no orbital, as between the atoms. Most metals' empty p shells aren't projected on, so their neighbours' counts and shares take in part of that weight.", "The d shell of Sc is wide enough to take in part of the neighbours' states, so its weight in the filled states and at the Fermi level can be too high.", "The remaining notes are on the crystal's structure and ground state.", "r²SCAN puts the magnetic metals Cr, Fe and Co too low in energy beside many of their compounds, so one that has been made can seem unstable, most of all where that element is among its competing phases.", "r²SCAN can give a metal moments that are too large, or that the real one lacks, and can choose the wrong order."], "values": {"filled_shells": {"Sc 3d": {"electrons_per_atom": 2.0, "centre_eV": -1.31, "lower_mark_eV": -3.0, "upper_mark_eV": -0.3}, "Fe 3d": {"electrons_per_atom": 6.8, "centre_eV": -1.94, "lower_mark_eV": -3.0, "upper_mark_eV": -0.4}}, "states_at_the_fermi_level_per_eV_per_atom": 0.62, "mean_states_per_eV_per_atom_in_ranges_from_the_fermi_level": {"−1.5 to 0 eV": 0.9, "−0.3 to 0 eV": 0.93, "0 to 0.3 eV": 0.61, "0 to 1.5 eV": 0.75}, "shares_at_the_fermi_level_percent": {"Fe 3d": 37, "Sc 3d": 35, "the rest": 29}, "states_at_the_fermi_level_per_eV_per_atom_of_its_element": {"Sc 3d": 0.54, "Fe 3d": 1.13}}, "structure": {"cell": {"a": 3.238, "c": 19.681}, "sites": [["Sc", "4e", 0, 0, 0.4215], ["Mg", "4e", 0, 0, 0.1963], ["Fe", "2a", 0, 0, 0]], "relaxed_in": "r²SCAN", "starting_structure": "a calculated one from the Alexandria database"}, "ground_state": {"method": "r²SCAN", "program": "our DFT code", "energy_above_hull_meV_per_atom": 31, "magnetic_order": "antiferromagnetic"}, "notes_on_the_results": {"notes": ["Within 1.5 eV of the Fermi level the density of states, per eV and atom and averaged over about 0.1 eV, is highest (1.12) at −0.50 eV. Within 1.5 eV of the Fermi level it is lowest (0.31) at +0.40 eV."]}, "run_times": {"this_property": ["Our DFT code, r²SCAN single point with density of states (10 atoms, 363 k-points, 1,600-point k-mesh for the density of states, spin-polarised): 23 s on 16 vCPUs (AMD EPYC)."]}}